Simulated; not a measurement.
{"formula": "MnP2O7", "space_group": "P6_3/m", "property": "relaxed structure and formation energy", "method": {"name": "r²SCAN+U (U = 1.7 eV on Mn)", "program": "dft", "known_error": "On oxides and halides with a U in our tests, it missed measured formation enthalpies by 0.03 eV per atom and volumes by 1% on average. Its competing phases and elements may have used any of our builds. Put on one zero, their energies agreed within 0.13 meV per atom in nine of ten, but about one magnetic run in fifty ended in another state."}, "notes": ["A learned potential took the relaxation's first steps, and DFT finished it. No distortion of lower symmetry was looked for, except any that an order of spins or orbitals brings, so the crystal may be unstable against one.", "The hull is built from a list of measured and predicted phases of these elements, in the same method. Most of those were relaxed by a learned potential and then loosely by DFT, which in a few left the potential's cell as it was.", "The energies of the metals with a U, and of O₂, F₂ and Cl₂, each have a shift that is fitted to measured formation enthalpies.", "A label such as O1 counts that element's sites, in the structure's order.", "The formation energy is relative to Mn's fitted energy, black P (measured enthalpies usually start from red P or else from white P, which lies higher) and O₂'s fitted energy.", "The relaxed crystal is itself among the listed phases, one from the Materials Project.", "In our tests on oxides, the gap in r²SCAN with a U missed measured ones by 0.5 eV on average, and was about as often too wide as too narrow.", "r²SCAN+U can choose the wrong magnetic order, or give one to a crystal that really has none."], "caution": "Some of these results are doubtful; see the notes after them.", "structure": {"cell": {"a": 4.795, "c": 12.298}, "sites": [["Mn", "2b", 0, 0, 0], ["P", "4f", "1/3", "2/3", 0.1225], ["O", "2c", "1/3", "2/3", 0.25], ["O", "12i", 0.0527, 0.3409, 0.0897]], "relaxed_in": "r²SCAN+U (U = 1.7 eV on Mn)", "before_relaxation": {"source": "a calculated one from the Materials Project", "space_group": "P6_3/m", "cell": {"a": 4.789, "c": 12.252}, "sites": [["Mn", "2b", 0, 0, 0], ["P", "4f", "1/3", "2/3", 0.1226], ["O", "2c", "1/3", "2/3", 0.25], ["O", "12i", 0.0537, 0.3409, 0.0896]]}}, "values": {"formation_energy_eV_per_atom": -2.24, "energy_above_hull_meV_per_atom": 9, "band_gap_eV": 2.44, "gap_is_direct": false, "least_direct_gap_eV": 2.5, "density_g_per_cm3": 3.1, "volume_Å3_per_atom": 12.24, "magnetic_order": "ferromagnetic", "kind_of_order_is_decided_in_this_method": false, "net_moment_μB_per_formula_unit": 3.0, "dimensions_of_bonding": 3, "is_polar": false, "nearest_neighbours_Å": {"P–O": 1.52, "Mn–O": 1.88}, "neighbours": {"Mn": "6 O at 1.88 Å [MnO₆ octahedron]", "P": "4 O (3 at 1.52 and 1 at 1.57 Å)", "O1": "2 P at 1.57 Å (180° apart)", "O2": "1 P at 1.52 Å and 1 Mn at 1.88 Å (P–O–Mn 136°)"}, "lowest_mixture_of_other_formulas": [{"formula": "MnP3O9", "space_group": "Pccn", "share_of_atoms": 0.65, "formation_energy_eV_per_atom": -2.347, "structure_is_from": "the Materials Project"}, {"formula": "MnPO4", "space_group": "P2_1/c", "share_of_atoms": 0.3, "formation_energy_eV_per_atom": -2.34, "structure_is_by_analogy": true}, {"formula": "O2", "share_of_atoms": 0.05}], "energy_above_that_mixture_meV_per_atom": -12}, "notes_on_the_results": {"notes": ["Through its 6 O, Mn shares corners with 6 P. Through its 4 O, P shares corners with 3 Mn and 1 P (P–O–P 180°).", "The crystal lies 9 meV per atom above another structure of this formula, one from the Materials Project in space group P-1. That structure has a formation energy of −2.249 eV per atom and 11.8 Å³ per atom, and is listed with 20 atoms in its primitive cell. On its own mesh of k-points, that structure's gap is 2.1 eV in r²SCAN+U (a full calculation may find another magnetic order, and a gap that differs by about 1 eV).", "Another structure of this formula, one from the Materials Project in space group P2_1, is level with the crystal, and its volume is about 3% smaller.", "The magnetic order is undecided, since the lowest states are too close to rank with confidence.", "The gap depends on the order: in r²SCAN+U and on the same k-points, another state, with opposed spins and no net moment, has a gap that is 0.08 eV wider.", "Occupations of the d shells' natural orbitals, out of 1 for each spin, with U = 1.7 eV on Mn: Mn, majority 0.99 × 3, 0.45 × 2 and minority 0.31 × 2, 0.14, 0.12 × 2.", "The band gap is indirect, from H to M. Both edges of the gap belong to the majority spin. The least direct gap within one spin lies at M."]}, "run_times": {"relaxation_and_ground_state": ["r²SCAN+U single point, 12 runs: from 8 s (20 atoms, 32 k-points, spin-polarised, light settings) to 2.5 min (40 atoms, 128 k-points, spin-polarised) on 4 vCPUs, summing to 5.9 min.", "r²SCAN+U single point (80 atoms, 8 k-points, spin-polarised, light settings): 16 s on 16 vCPUs (Intel Xeon).", "r²SCAN+U relaxation (20 atoms, 50 k-points, spin-polarised, 6 steps): 20 s on 4 vCPUs (Intel Xeon 6975P-C).", "r²SCAN+U single point with band energies (20 atoms, 256 k-points, bands at 55 k-points, spin-polarised): 20 s on 16 vCPUs (Intel Xeon).", "r²SCAN+U single point with band energies (20 atoms, 256 k-points, bands at 27 k-points, spin-polarised): 41 s on 4 vCPUs (Intel Xeon 6975P-C).", "Together these used 37 vCPU-minutes."]}}